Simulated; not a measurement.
{"formula": "Ni3OF5", "space_group": "P1", "property": "band gap and magnetic moments under pressure", "method": {"name": "r²SCAN+U (U = 2.4 eV on Ni), from cells of slightly less and more volume with the shape and atoms relaxed, at 0 K", "program": "dft", "known_error": "In our tests of r²SCAN on nine mostly stiff crystals without moments, the gap's dE/d ln V was on average 1.0 eV from the measured one and its dE/dP 7 meV per GPa, though a soft crystal's error per GPa can be many times that, and those tests say nothing of a magnet's slopes."}, "notes": ["The remaining notes are on the crystal's structure and ground state.", "In our tests on five chlorides and bromides, the gap in r²SCAN with a U was up to 1.5 eV too narrow. We have tested no fluoride, whose gap may be several eV too narrow.", "r²SCAN+U can choose the wrong magnetic order, or give one to a crystal that really has none."], "values": {"gap_slope_with_pressure_meV_per_GPa": -32.4, "gap_slope_with_log_volume_eV": 3.94, "least_direct_gap_slope_with_log_volume_eV": 3.92, "log_moment_slope_with_log_volume": 0.04, "hydrostatic_bulk_modulus_GPa": 122}, "structure": {"cell": {"a": 4.652, "b": 5.566, "c": 7.677, "alpha": 86.13, "beta": 90, "gamma": 90.03}, "sites": [["Ni", "1a", 0, 0, 0], ["Ni", "1a", 0, 0.6713, 0.3219], ["Ni", "1a", 0.5037, 0.4959, 0.9886], ["Ni", "1a", 0.512, 0.8402, 0.6576], ["Ni", "1a", 0.5253, 0.1594, 0.3291], ["Ni", "1a", 0.9984, 0.3237, 0.6537], ["O", "1a", 0.7041, 0.1272, 0.558], ["O", "1a", 0.8127, 0.961, 0.2259], ["F", "1a", 0.2026, 0.0323, 0.7651], ["F", "1a", 0.2043, 0.3657, 0.4215], ["F", "1a", 0.2064, 0.6982, 0.091], ["F", "1a", 0.3047, 0.8665, 0.4271], ["F", "1a", 0.3097, 0.5321, 0.7532], ["F", "1a", 0.3148, 0.1966, 0.0964], ["F", "1a", 0.704, 0.7953, 0.8912], ["F", "1a", 0.7044, 0.462, 0.2222], ["F", "1a", 0.8083, 0.6277, 0.5572], ["F", "1a", 0.8119, 0.2981, 0.8909]], "relaxed_in": "r²SCAN+U (U = 2.4 eV on Ni)", "starting_structure": "a calculated one from the Alexandria database"}, "ground_state": {"method": "r²SCAN+U", "program": "dft", "energy_above_hull_meV_per_atom": 68, "band_gap_eV": 1.34, "magnetic_order": "antiferromagnetic"}, "notes_on_the_results": {"notes": ["With 2% less and more volume (steps of 0.02 in ln V), and the shape and atoms relaxed, in the same magnetic order, the pressure changes by +2.55 and −2.32 GPa, which is a bulk modulus of 122 GPa. Each 1% of volume changes a by 0.36%, b by 0.35% and c by 0.30%, and the angles too.", "The r²SCAN+U gap changes by −79 meV when squeezed and by +79 meV when stretched, so dE/d ln V is 3.94 eV and dE/dP is −32.4 meV per GPa.", "The least direct gap changes by −79 meV when squeezed and by +78 meV when stretched, so its dE/d ln V is 3.92 eV and its dE/dP is −32.2 meV per GPa.", "The integral of the spin density's size, which is 0.77 μB per atom, changes by −0.09% when squeezed and by +0.08% when stretched, so d ln m/d ln V is 0.04."]}, "run_times": {"this_property": ["r²SCAN+U relaxation in a fixed cell, 11 runs (36 atoms, 96 k-points, spin-polarised): from 2.2 min (2 steps) to 4.8 min (4 steps) on 16 vCPUs (AMD EPYC), summing to 42 min.", "r²SCAN+U single point with band energies, 3 runs (36 atoms, 96 k-points, bands at 44 k-points, spin-polarised): 1.7 to 2.1 min each on 16 vCPUs (AMD EPYC), summing to 5.6 min.", "Together these used 13 vCPU-hours."]}}